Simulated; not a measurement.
{"formula": "C20H24N4O6", "space_group": "P-1", "property": "band gap", "method": {"name": "HSE06, without phonons or spin–orbit coupling, but for the values that name the coupling", "program": "dft", "known_error": "In our tests on crystals of molecules or rare-gas atoms, HSE06's gap was 2 to 4.6 eV narrower than our G₀W₀'s and 3.8 narrower than one measured band gap, though 0.3 above one edge of absorption."}, "notes": ["Coordinates of k are in the reciprocal axes of the conventional cell."], "values": {"band_gap_eV": 4.36, "gap_type": "indirect", "valence_top_at": "zone-boundary point k = (0.5, 0, 0)", "conduction_bottom_at": "zone-boundary point k = (0, 0, 0.5)", "least_direct_gap_eV": 4.43, "least_direct_gap_at": "zone-boundary point k = (0.5, 0, 0)", "band_gap_with_spin_orbit_eV": 4.36}, "structure": {"cell": {"a": 4.99, "b": 6.818, "c": 14.5, "alpha": 79.43, "beta": 88.99, "gamma": 81.15}, "sites": [["C", "2i", 0.0287, 0.2428, 0.0845], ["C", "2i", 0.0674, 0.4329, 0.7161], ["C", "2i", 0.0922, 0.4309, 0.0253], ["C", "2i", 0.0714, 0.2409, 0.7681], ["C", "2i", 0.2541, 0.7619, 0.6846], ["C", "2i", 0.2583, 0.5484, 0.7361], ["C", "2i", 0.3356, 0.7868, 0.4231], ["C", "2i", 0.4156, 0.7707, 0.5238], ["C", "2i", 0.4401, 0.2685, 0.8549], ["C", "2i", 0.4472, 0.4635, 0.8071], ["H", "2i", 0.0786, 0.8526, 0.2423], ["H", "2i", 0.0849, 0.5064, 0.3383], ["H", "2i", 0.0171, 0.7908, 0.561], ["H", "2i", 0.0893, 0.8578, 0.7131], ["H", "2i", 0.1163, 0.8058, 0.4137], ["H", "2i", 0.2279, 0.9515, 0.8921], ["H", "2i", 0.3016, 0.4538, 0.0285], ["H", "2i", 0.4146, 0.9147, 0.3811], ["H", "2i", 0.4022, 0.45, 0.1755], ["H", "2i", 0.4139, 0.8027, 0.0898], ["H", "2i", 0.4444, 0.8132, 0.6972], ["H", "2i", 0.4295, 0.6504, 0.3987], ["O", "2i", 0.1839, 0.1522, 0.1485], ["O", "2i", 0.2008, 0.8123, 0.9358], ["O", "2i", 0.3438, 0.254, 0.451], ["N", "2i", 0.2096, 0.7849, 0.5844], ["N", "2i", 0.2544, 0.1591, 0.836]], "relaxed_in": "r²SCAN+rVV10", "starting_structure": "a measured one from the Crystallography Open Database"}, "ground_state": {"method": "r²SCAN+rVV10", "program": "dft", "energy_above_hull_meV_per_atom": 172, "band_gap_eV": 3.4, "magnetic_order": "none"}, "notes_on_the_results": {"notes": ["Spin–orbit coupling doesn't change the gap in r²SCAN on this structure, and so is taken not to change HSE06's.", "The remaining notes are on the crystal's structure and ground state.", "Its volume ends 6% smaller than in the measured structure from which it began. The calculation leaves out thermal and zero-point expansion."]}, "run_times": {"this_property": ["HSE06 single point with band energies (54 atoms, 16 k-points, bands at 5 k-points): 34 s on 16 vCPUs (Intel Xeon).", "r²SCAN single point, 2 runs (54 atoms): 11 s (24 k-points) and 21 s (96 k-points) on 16 vCPUs (Intel Xeon).", "r²SCAN single point with band energies, 2 runs (54 atoms, 24 k-points): 11 s (bands at 82 k-points) and 16 s (bands at 29 k-points) on 16 vCPUs.", "r²SCAN+SOC single point with band energies (54 atoms, 24 k-points, with a search for the band edges over many further k-points): 29 s on 16 vCPUs (Intel Xeon).", "Together these used 33 vCPU-minutes.", "Of these, the runs added for a study of the band edges with spin–orbit coupling (methods run: r²SCAN, r²SCAN+SOC) used 23 vCPU-minutes.", "A calculation may also rest on runs that weren't added for it."]}}